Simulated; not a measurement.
{"formula": "MgAu3Zn2", "space_group": "Cmmm", "property": "orbital make-up of the electronic states", "method": {"name": "r²SCAN, with Löwdin's projections of the states", "program": "our DFT code", "known_error": "In our tests on 61 crystals, our DFT code and VASP agreed within 0.05 eV on a centre and 1 point on a share nine times in ten, but another choice of orbitals often changes a share by 10 to 60% of itself, and typically moves a centre by 0.1 eV, or by 0.3 for an early metal's d and 0.7 for a metal's p."}, "notes": ["Our DFT code projects the states on free atoms' orbitals, made orthogonal by Löwdin's method, and our own script averages over energy, so counts and shares are approximate.", "A shell's centre is the mean energy of the middle 80% of its filled states, over all its element's atoms, and its marks are the means around their 10% and 90% points. Its count includes its share of the bonds, so a formally empty shell has one too.", "In our tests against measurement (in arXiv:1505.05245 and arXiv:2007.11150), r²SCAN put the d states of Zn and Cd 1.6 to 3.2 eV too high.", "Energies are from the Fermi level, and states are counted down to −12 eV, or −17 for Zn 3d. A shell may have gaps between its marks, so its centre is a mean and needn't be a level. Weight in a distant band can pull a mark far out, and the centre too.", "Densities of states are of both spins, and are converged to about 5%, except beside narrow peaks and in dips. Those at the Fermi level are averaged over about 0.1 eV, so beside a steep edge they take in its tail.", "These states are calculated without spin–orbit coupling, which would split Au 5d."], "caution": "Some of these results are doubtful; see the notes after them.", "structure": {"cell": {"a": 4.532, "b": 13.562, "c": 6.322}, "sites": [["Mg", "4i", 0, 0.1665, 0], ["Au", "4k", 0, 0, 0.2615], ["Au", "8n", 0, 0.3385, 0.2556], ["Zn", "2b", 0.5, 0, 0], ["Zn", "2c", 0.5, 0, 0.5], ["Zn", "4j", 0, 0.173, 0.5]], "relaxed_in": "r²SCAN", "starting_structure": "a calculated one from the Alexandria database"}, "values": {"filled_shells": {"Au 5d": {"electrons_per_atom": 9.8, "centre_eV": -5.12, "lower_mark_eV": -6.8, "upper_mark_eV": -3.8}, "Zn 3d": {"electrons_per_atom": 10.0, "centre_eV": -7.88, "lower_mark_eV": -8.2, "upper_mark_eV": -6.8}}, "states_at_the_fermi_level_per_eV_per_atom": 0.23, "mean_states_per_eV_per_atom_in_ranges_from_the_fermi_level": {"−1.5 to 0 eV": 0.26, "−0.3 to 0 eV": 0.22, "0 to 0.3 eV": 0.23, "0 to 1.5 eV": 0.23}, "shares_at_the_fermi_level_percent": {"Au 5d": 10, "Zn 3d": 1, "the rest": 89}, "states_at_the_fermi_level_per_eV_per_atom_of_its_element": {"Au 5d": 0.047, "Zn 3d": 0.004}}, "ground_state": {"method": "r²SCAN", "program": "our DFT code", "energy_above_hull_meV_per_atom": 8, "magnetic_order": "none"}, "notes_on_the_results": {"notes": ["Within 1.5 eV of the Fermi level the density of states, per eV and atom and averaged over about 0.1 eV, is highest (0.28) at −1.35 eV. Within 1.5 eV of the Fermi level it is lowest (0.22) at +0.85 eV.", "The rest of the states lies in shells that aren't named, such as most elements' outer s, or in no orbital, as between the atoms. At the Fermi level it is so large that the named shells are a poor description. Most metals' empty p shells aren't projected on, so their neighbours' counts and shares take in part of that weight."]}, "run_times": {"this_property": ["Our DFT code, r²SCAN single point with density of states (12 atoms, 384 k-points, 2,475-point k-mesh for the density of states): 38 s on 16 vCPUs (AMD EPYC)."]}}